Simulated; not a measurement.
{"formula": "CoNb2Se6", "space_group": "C2/m", "property": "altermagnetism and spin splitting", "method": {"name": "r²SCAN+rVV10", "program": "dft", "known_error": "Its classing of a given order agreed with a second analysis for all 137 antiferromagnets in our tests, so it is as sure as the calculated order and structure."}, "notes": ["The remaining notes are on the crystal's structure and ground state.", "Without a U, r²SCAN+rVV10 can turn an insulating sulfide or selenide with moments into a metal, as r²SCAN did GaV₄S₈ in our tests, though most such metals had no gap in HSE06 either.", "r²SCAN+rVV10 can give a metal moments that are too large, or that the real one lacks, and can choose the wrong order."], "caution": "The crystal's structure or ground state is in some doubt; see the notes after the results.", "structure": {"cell": {"a": 12.656, "b": 3.387, "c": 10.391, "beta": 118.04}, "sites": [["Co", "2a", 0, 0, 0], ["Nb", "4i", 0.3232, 0, 0.7134], ["Se", "4i", 0.0014, 0, 0.2257], ["Se", "4i", 0.2076, 0, 0.1171], ["Se", "4i", 0.3415, 0, 0.4619]], "relaxed_in": "r²SCAN+rVV10", "starting_structure": "a calculated one from the Alexandria database"}, "values": {"is_altermagnet": false, "largest_spin_moment_within_a_sphere_μB": 1.28}, "ground_state": {"method": "r²SCAN+rVV10", "program": "dft", "energy_above_hull_meV_per_atom": 60, "magnetic_order": "antiferromagnetic", "kind_of_order_is_decided_in_this_method": false}, "notes_on_the_results": {"notes": ["In the calculated order, spins are parallel out to 3.39 Å, and opposed in all of the Co–Co pairs at 6.55 Å and in none at 6.77 Å. The real crystal's pattern can be another.", "It isn't an altermagnet, since a translation takes one spin's atoms to the other's, which makes the two spins' bands the same at every k-point. None of the orders that were searched is one.", "The remaining notes are on the crystal's structure and ground state.", "The magnetic order is undecided, since the lowest states are too close to rank with confidence."]}}